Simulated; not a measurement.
{"formula": "Be2I3Cl", "space_group": "Cm", "property": "relaxed structure and formation energy", "method": {"name": "r²SCAN+rVV10", "program": "our DFT code", "known_error": "On crystals of molecules or chains in our tests, it missed measured formation enthalpies by 0.07 eV per atom and volumes by 3% on average. Its competing phases and elements may have used any of our builds. Put on one zero, their energies agreed within 0.13 meV per atom in nine of ten, but about one magnetic run in fifty ended in another state."}, "notes": ["A learned potential took the relaxation's first steps, and DFT finished it. No distortion of lower symmetry was looked for, except any that an order of spins or orbitals brings, so the crystal may be unstable against one.", "The values with spin–orbit coupling rest on a further run, with no atom moved. All the others leave it out. In our tests on six compounds, our DFT code and VASP differed by 0.01 eV per atom on average in the coupling's effect on the formation energy.", "The hull is built from a list of measured and predicted phases of these elements, in the same method. Most of those were relaxed by a learned potential and then loosely by DFT, which in a few left the potential's cell as it was.", "A label such as I1 counts that element's sites, in the structure's order.", "The formation energy is relative to hcp Be, solid I₂ and Cl₂ molecules.", "Our list of phases has no other structure of this formula, so none was compared.", "The gap of a halide in r²SCAN+rVV10 is typically 25 to 35% too narrow, by our tests.", "With spin–orbit coupling a gap in r²SCAN+rVV10 is usually too narrow, so it needn't be nearer the real one than the gap without."], "values": {"formation_energy_eV_per_atom": -0.885, "energy_above_hull_meV_per_atom": 29, "cohesive_energy_eV_per_atom": 3.13, "band_gap_eV": 4.62, "gap_is_direct": false, "least_direct_gap_eV": 4.88, "density_g_per_cm3": 3.73, "volume_Å3_per_atom": 32.2, "magnetic_order": "none", "formation_energy_with_spin_orbit_eV_per_atom": -0.871, "band_gap_with_spin_orbit_eV": 4.47, "least_direct_gap_with_spin_orbit_eV": 4.65, "dimensions_of_bonding": 1, "is_polar": true, "nearest_neighbours_Å": {"Be–Cl": 2.03, "Be–I": 2.42}, "neighbours": {"Be": "1 Cl at 2.03 Å and 3 I at 2.42 Å [BeClI₃ tetrahedron, angles 102 to 114°]", "I1": "2 Be at 2.42 Å (70° apart)", "I2": "2 Be at 2.42 Å (77° apart)", "I3": "2 Be at 2.42 Å (77° apart)", "Cl": "2 Be at 2.03 Å (86° apart)"}, "shortest_distances_of_other_pairs_Å": {"Be–Be": 2.76}, "lowest_mixture_of_other_formulas": [{"formula": "BeI2", "space_group": "I4_1/acd", "share_of_atoms": 0.75, "formation_energy_eV_per_atom": -0.65, "structure_is_from": "the Materials Project"}, {"formula": "BeCl2", "space_group": "I4_1/acd", "share_of_atoms": 0.25, "formation_energy_eV_per_atom": -1.707, "structure_is_from": "the Materials Project"}], "energy_above_that_mixture_meV_per_atom": 29}, "structure": {"cell": {"a": 12.636, "b": 5.789, "c": 5.901, "beta": 116.48}, "sites": [["Be", "4b", 0, 0.2386, 0], ["I", "2a", 0.1211, 0, 0.3602], ["I", "2a", 0.3755, 0, 0.094], ["I", "2a", 0.6159, 0, 0.8798], ["Cl", "2a", 0.9086, 0, 0.7325]], "relaxed_in": "r²SCAN+rVV10", "before_relaxation": {"source": "a calculated one from the Open Quantum Materials Database", "space_group": "Cm", "cell": {"a": 13.533, "b": 5.848, "c": 6.406, "beta": 117.75}, "sites": [["Be", "4b", 0, 0.2391, 0], ["I", "2a", 0.1163, 0, 0.3352], ["I", "2a", 0.3819, 0, 0.079], ["I", "2a", 0.6051, 0, 0.8839], ["Cl", "2a", 0.9132, 0, 0.7509]]}}, "notes_on_the_results": {"notes": ["Through its 3 I and 1 Cl, Be shares edges with 2 Be.", "The strongest bonds, judged by their lengths, form chains, and the shortest contact between those is I–I at 4.08 Å.", "No moments survive from a start with parallel spins.", "The band gap is indirect, from the zone-boundary point k = (1, 0, −0.5) to a point near k = (1, 0.17, 0). The least direct gap lies at Γ. Here k is in the reciprocal axes of the conventional cell."]}, "run_times": {"relaxation_and_ground_state": ["The learned potential PET-MAD, first guess at the structure, which DFT may not use (6 atoms): 13 s on 4 vCPUs (AMD EPYC).", "Our DFT code, r²SCAN+rVV10 single point, 2 runs (6 atoms): 9 s (32 k-points) and 17 s (48 k-points, spin-polarised) on 4 vCPUs (Intel Xeon).", "Our DFT code, r²SCAN+rVV10 relaxation (6 atoms, 48 k-points, 8 steps): 26 s on 4 vCPUs (Intel Xeon).", "Our DFT code, r²SCAN+rVV10 relaxation (6 atoms, 200 k-points, 2 steps): 8 s on 16 vCPUs (Intel Xeon).", "Our DFT code, r²SCAN+rVV10 single point with band energies, 3 runs (6 atoms, 48 k-points): from 12 s (bands at 15 k-points) to 29 s (bands at 108 k-points) on 4 vCPUs (Intel Xeon), summing to 58 s.", "Our DFT code, r²SCAN+rVV10+SOC single point with band energies, 2 runs (6 atoms, 32 k-points): 11 s (bands at 12 k-points) and 25 s (with a search for the band edges over many further k-points) on 16 vCPUs (Intel Xeon).", "Together these used 20 vCPU-minutes."]}}